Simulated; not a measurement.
{"formula": "VRhIr", "space_group": "Cmcm", "property": "Mössbauer parameters", "of": {"nucleus": "193Ir"}, "method": {"name": "r²SCAN", "program": "dft", "known_error": "These runs use's own PAW data, which differ from the ground state's."}, "notes": ["Spin–orbit coupling is left out, which can move the gradients at and beside Ir. In our tests it moved some heavy elements' by next to nothing, and Bi's in Bi₂Se₃ by over half.", "Where the asymmetry is near 1, the signs and Vzz's axis say little."], "values": {"sites": {"Ir": {"isomer_shift_mm_per_s": 1.16, "quadrupole_splitting_mm_per_s": 1.08, "Vzz_1e21_V_per_m2": 6.11, "asymmetry": 0.98}}}, "structure": {"cell": {"a": 2.74, "b": 13.879, "c": 4.295}, "sites": [["V", "4c", 0, 0.1088, 0.25], ["Rh", "4c", 0, 0.7725, 0.25], ["Ir", "4c", 0, 0.4411, 0.25]], "relaxed_in": "r²SCAN", "starting_structure": "a calculated one from the Alexandria database"}, "ground_state": {"method": "r²SCAN", "program": "dft", "energy_above_hull_meV_per_atom": 79, "magnetic_order": "none"}, "notes_on_the_results": {"notes": ["The parameters are for atoms at rest. Velocities are for the γ ray of 73 keV. The splitting has the sign of eQVzz, for the ground level's tabulated quadrupole moment Q of +751 mb (Stone, IAEA, INDC(NDS)-0833, 2021).", "At Ir the asymmetry is so near 1 that the quadrupole splitting and Vzz have no sign.", "By Löwdin's projections in the DFT code, Ir's d orbitals hold 7.92 electrons, and dxy + dx²−y² − (dxz + dyz)/2 − dz² is −0.02, with z along the axis of Vzz. These counts move charge from anions to cations, so they compare only between sites with like neighbours, and to about 0.03 electron. A positive imbalance makes Vzz more positive, but uneven p orbitals, which aren't counted, often outweigh it.", "The isomer shift is against Ir metal, from the density at the nucleus by a straight line that is fitted to the measured shifts of 7 sites. So few sites make the known error itself unsure, and five of them are complex ions, which we calculated in salts of our own choice."]}, "run_times": {"this_property": ["r²SCAN single point with electric field gradients (6 atoms, 4,800 k-points): 2.0 min on 4 vCPUs (Intel Xeon).", "r²SCAN single point with electric field gradients on a coarser k-mesh as a check (6 atoms, 2,250 k-points): 57 s on 4 vCPUs (Intel Xeon).", "r²SCAN single point (6 atoms, 1,080 k-points): 40 s on 4 vCPUs (Intel Xeon).", "Together these used 14 vCPU-minutes."]}}